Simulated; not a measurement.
{"formula": "BiO(NO3)", "space_group": "Aem2", "property": "dielectric response", "method": {"name": "r²SCAN perturbation theory for the field, and r²SCAN+rVV10 finite displacements for the vibrations, at 0 K", "program": "dft", "known_error": "In our tests of r²SCAN on salts of Pb or Bi, without spin–orbit coupling, the static permittivity was typically 17% from the measured one and up to 68% (12 crystals), and no electronic permittivity under 10 was compared with a measurement."}, "notes": ["r²SCAN can greatly overstate the polar distortion of a salt of Pb or Bi, and the frequencies and the static permittivity may then be well off.", "The indices and the reflectance, at normal incidence, hold well below the gap and above the vibrations, and the polarisability is by Clausius and Mossotti's relation. A single permittivity is a mean over directions, and the single index and the reflectance follow from the mean electronic permittivity. The principal indices are listed lowest first, and the birefringence is their spread.", "Tensors have x along a and y in the plane of a and b, and a Born tensor is that of the atom at its site's listed position, with a row for each direction of the field. An element's sites are numbered in the structure's order.", "The listed frequencies are harmonic, at Γ and transverse, with each degenerate set given once. Stability away from Γ wasn't calculated.", "The static permittivity is for a cell that keeps its shape, so it leaves out any part from a piezoelectric strain.", "The remaining notes are on the crystal's structure and ground state.", "Without spin–orbit coupling, a wide gap in r²SCAN+rVV10 of an oxide of Bi is typically within about 10% of the measured edge of absorption.", "With spin–orbit coupling a gap in r²SCAN+rVV10 is usually too narrow, so it needn't be nearer the real one than the gap without."], "caution": "The crystal's structure or ground state is in some doubt; see the notes after the results.", "structure": {"cell": {"a": 9.434, "b": 5.762, "c": 5.763}, "sites": [["Bi", "4c", 0.1285, 0.25, 0], ["N", "4c", 0.3586, 0.25, 0.3599], ["O", "4a", 0, 0, 0.2079], ["O", "4c", 0.4629, 0.25, 0.4771], ["O", "8d", 0.2975, 0.0626, 0.2906]], "relaxed_in": "r²SCAN+rVV10", "starting_structure": "a calculated one, made by putting other elements into a structure from the Materials Project or the Crystallography Open Database and relaxing it with the learned potential PET-OMat"}, "values": {"static_permittivity": 18.3, "electronic_permittivity": 4.05, "ionic_permittivity": 14.3, "refractive_index": 2.01, "principal_refractive_indices": [1.943, 1.964, 2.124], "birefringence": 0.181, "reflectance_below_the_gap": 0.113, "electronic_polarisability_Å3_per_formula_unit": 9.42, "static_permittivity_tensor": [[8.41, 0, 0], [0, 30.3, 0], [0, 0, 16.3]], "electronic_permittivity_tensor": [[3.77, 0, 0], [0, 4.51, 0], [0, 0, 3.86]], "born_charges_e": [{"site": "Bi", "mean": 4.36, "tensor": [[3.47, 0, 0.24], [0, 5.0, 0], [-0.01, 0, 4.62]]}, {"site": "N", "mean": 2.26, "tensor": [[3.0, 0, 1.92], [0, 3.08, 0], [1.0, 0, 0.71]]}, {"site": "O1", "mean": -2.67, "tensor": [[-1.66, -0.33, 0], [-0.75, -3.38, 0], [0, 0, -2.97]]}, {"site": "O2", "mean": -0.96, "tensor": [[-1.83, 0, -1.05], [0, -0.54, 0], [-0.58, 0, -0.5]]}, {"site": "O3", "mean": -1.5, "tensor": [[-1.49, -0.69, -0.72], [-0.86, -2.08, 0.08], [-0.34, 0.04, -0.93]]}], "infrared_active_frequencies_cm-1": [70, 76, 84, 106, 115, 131, 148, 149, 164, 207, 223, 226, 268, 329, 401, 508, 695, 724, 728, 797, 798, 1033, 1045, 1155, 1576, 1627], "permittivity_that_each_adds": [0.37, 0.02, 1.27, 2.56, 0.16, 0.12, 0.65, 4.98, 0.82, 0.35, 0.94, 0.05, 0.96, 0.04, 0.44, 0.17, 0.0, 0.01, 0.01, 0.0, 0.0, 0.04, 0.0, 0.18, 0.1, 0.01], "other_optical_frequencies_cm-1": [71, 85, 169, 207, 381, 701, 1166], "highest_polar_longitudinal_frequency_cm-1": 1641}, "ground_state": {"method": "r²SCAN+rVV10", "program": "dft", "energy_above_hull_meV_per_atom": 43, "magnetic_order": "none"}, "notes_on_the_results": {"notes": ["Light that passes straight through the layers has indices of 1.964 and 2.124, which differ by 0.160.", "For a field straight across the layers the static permittivity is 8.41. Of the 14.3 that the ions add to the mean permittivity, 4.98 comes from the vibration at 149 cm⁻¹ (kinetic energy 93% O), 2.56 from that at 106 cm⁻¹ (94% O) and 1.27 from that at 84 cm⁻¹ (68% O, 16% N and 16% Bi). The lowest vibration that adds 0.1 or more is at 70 cm⁻¹ (69% O, 16% Bi and 16% N), and adds 0.37. The polar vibrations' mean frequency, weighted by what each adds and taken over inverse squares, is 131 cm⁻¹.", "The lowest optical vibration's kinetic energy is 69% O, 16% Bi and 16% N, and the highest one's 64% N and 36% O.", "The remaining notes are on the crystal's structure and ground state.", "The crystal lies 43 meV per atom above another structure of this formula, one built by analogy with a form of YNO₄, in space group Pcca."]}, "run_times": {"this_property": ["r²SCAN+rVV10 finite-difference Γ-point phonons with their ground state (12 atoms, 64 k-points): 50 s on 16 vCPUs (Intel Xeon).", "r²SCAN DFPT permittivity and Born charges with their ground state (12 atoms, 64 k-points, further k-points of its own for the field's response): 14 s on 16 vCPUs (AMD EPYC).", "Together these used 17 vCPU-minutes."]}}